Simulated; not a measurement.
{"formula": "HfP2S8", "space_group": "C2/m", "property": "electric field gradients and quadrupole couplings", "method": {"name": "r²SCAN+rVV10", "program": "dft", "known_error": "In our tests on 74 crystals, 83 quadrupole couplings of various elements lay typically 10% from the measured ones, and within 25% four times in five, though small ones can be far off."}, "notes": ["The gradients are for atoms at rest. Vzz is the tensor's principal value of largest size. A coupling is the size of eQVzz/h, for the isotope's tabulated quadrupole moment Q (Stone, IAEA, INDC(NDS)-0833, 2021). A site's number counts its element's sites in the structure's order.", "Spin–orbit coupling is left out, which can move the gradients at and beside Hf. In our tests it moved some heavy elements' by next to nothing, and Bi's in Bi₂Se₃ by over half."], "caution": "The crystal's structure or ground state is in some doubt; see the notes after the results.", "values": {"sites": {"Hf": {"Vzz_1e21_V_per_m2": 12.0, "asymmetry": 0.71, "isotope": "177Hf", "quadrupole_coupling_size_MHz": 980, "highest_NQR_line_MHz": 199}, "P": {"Vzz_1e21_V_per_m2": 2.45, "asymmetry": 0.08}, "S1": {"Vzz_1e21_V_per_m2": 19.4, "asymmetry": 0.36, "Vzz_axis": "along c (towards a neighbouring P)", "isotope": "33S", "quadrupole_coupling_size_MHz": 32.5, "highest_NQR_line_MHz": 16.6}, "S2": {"Vzz_1e21_V_per_m2": -29.2, "asymmetry": 0.62, "Vzz_axis": "along b", "isotope": "33S", "quadrupole_coupling_size_MHz": 49.0, "highest_NQR_line_MHz": 26.1}, "S3": {"Vzz_1e21_V_per_m2": 17.6, "asymmetry": 0.12, "Vzz_axis": "towards a neighbouring P", "isotope": "33S", "quadrupole_coupling_size_MHz": 29.5, "highest_NQR_line_MHz": 14.8}}}, "structure": {"cell": {"a": 9.257, "b": 10.051, "c": 5.706, "beta": 94.97}, "sites": [["Hf", "2a", 0, 0, 0], ["P", "4i", 0.2213, 0, 0.436], ["S", "4i", 0.2383, 0, 0.7901], ["S", "4i", 0.439, 0, 0.3355], ["S", "8j", 0.1253, 0.1649, 0.2822]], "relaxed_in": "r²SCAN+rVV10", "starting_structure": "a calculated one from the Alexandria database"}, "ground_state": {"method": "r²SCAN+rVV10", "program": "dft", "energy_above_hull_meV_per_atom": 89, "magnetic_order": "none"}, "notes_on_the_results": {"notes": ["By Löwdin's projections, S1's p orbital along the axis of Vzz holds 1.17 electrons, and the two across it 1.71 each on average; S2's p orbital along the axis of Vzz holds 1.88 electrons, and the two across it 1.17 each on average; S3's p orbital along the axis of Vzz holds 1.18 electrons, and the two across it 1.65 each on average. These counts move charge from anions to cations, so they compare only between sites with like neighbours, and to about 0.03 electron. In our tests such counts followed large changes of a gradient, but not always those of about 10%.", "The remaining notes are on the crystal's structure and ground state.", "Another structure of this formula, one built by analogy with a form of NbP₂S₈, in space group P-4n2, lies 86 meV per atom below the crystal.", "At its size, the gap in r²SCAN+rVV10 is typically 20 to 40% too narrow, by our tests, and can be under half the real one."]}, "run_times": {"this_property": ["r²SCAN+rVV10 single point with electric field gradients (11 atoms, 160 k-points): 10 s on 16 vCPUs (AMD EPYC).", "r²SCAN+rVV10 single point (11 atoms, 160 k-points): 9 s on 16 vCPUs (AMD EPYC).", "Together these used 5.1 vCPU-minutes."]}}